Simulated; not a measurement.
{"formula": "CeB4", "space_group": "P4/mbm", "property": "relaxed structure and ground state", "method": {"name": "AM05", "program": "VASP 6.6.1", "in_general": "The crystal is relaxed with density functional theory in VASP, a plane-wave PAW code, using AM05, a GGA functional, with spin. DFT starts from a learned potential's guess (PET-MAD or PET-OMat) where that lies near the starting structure, and from the starting structure too where the guess goes far. A few collinear magnetic orders are tried wherever a moment survives, and the relaxation keeps the starting symmetry unless such an order lowers it. All this is at 0 K, for perfectly ordered crystals, without zero-point energy, spin–orbit coupling, a Hubbard U or long-range dispersion forces. VASP gives the energies, forces and stresses, and our own optimiser moves the atoms and the cell, with the stress corrected for the finite cutoff."}, "notes": ["Ce's 4f electrons are in the valence. Functionals often place such levels poorly, and we haven't tested AM05 on them."], "values": {"volume_Å3_per_atom": 10.24, "density_g_per_cm3": 5.95, "formation_energy_eV_per_atom": -0.632, "band_gap_eV": 0.0, "magnetic_order": "none"}, "structure": {"cell": {"a": 7.123, "c": 4.037}, "sites": [["Ce", "4g", 0.1876, 0.6876, 0], ["B", "4e", 0, 0, 0.2019], ["B", "4h", 0.4122, 0.9122, 0.5], ["B", "8j", 0.0388, 0.1765, 0.5]], "relaxed_in": "AM05", "starting_structure": "a measured one from the Crystallography Open Database", "before_relaxation": {"space_group": "P4/mbm", "cell": {"a": 7.203, "c": 4.101}, "sites": [["Ce", "4g", 0.1855, 0.6855, 0], ["B", "4e", 0, 0, 0.202], ["B", "4h", 0.412, 0.912, 0.5], ["B", "8j", 0.0388, 0.1745, 0.5]]}}, "measured": ["Measured at an unlisted temperature: a = 7.203 Å and c = 4.101 Å (Zeitschrift für Naturforschung B 62, 896, 2007; COD 7209492). The relaxed volume is 3.7% smaller. In the measured cell, the relaxed fractional coordinates put every atom within 0.03 Å of its measured place."], "notes_on_the_results": {"notes": ["Relaxed CeB₄: space group P4/mbm, 20 atoms in the primitive cell, 10.24 Å³ per atom, 5.95 g/cm³", "Neighbours: Ce has 18 B at 2.72 to 3.03 Å and 5 Ce (4 at 3.67 and 1 at 3.78 Å). B1 has 5 B (1 at 1.63 and 4 at 1.76 Å) and 4 Ce at 2.72 Å. B2 has 3 B (2 at 1.72 and 1 at 1.77 Å) and 6 Ce (4 at 2.90 and 2 at 3.03 Å). B3 has 5 B (1 at 1.72, 2 at 1.76 and 2 at 1.82 Å) and 4 Ce (2 at 2.76 and 2 at 2.81 Å).", "Formation energy: −0.632 eV per atom, from fcc Ce (space group Fm-3m) and α-rhombohedral B (space group R-3m).", "Magnetism: no moments survive from a start with parallel spins.", "Band gap (AM05): none, so it is a metal. The density of states at the Fermi level, averaged over about 0.1 eV, is 0.62 per eV per atom."]}, "run_times": {"this_calculation": ["VASP, AM05 single point, 2 runs (20 atoms): 76 s (216 k-points) and 1.9 min (24 k-points, spin-polarised, light settings) on 32 vCPUs (AMD EPYC).", "The learned potential PET-OMat, finite-difference Hessian to precondition DFT's relaxation (20 atoms): 12 s on 4 vCPUs (AMD EPYC).", "VASP, AM05 relaxation (20 atoms, 90 k-points, 4 steps): 2.6 min on 32 vCPUs (AMD EPYC).", "VASP, AM05 single point with band energies (20 atoms, 216 k-points, bands at 77 k-points): 2.5 min on 32 vCPUs (AMD EPYC).", "Together these used 4.4 vCPU-hours."]}}